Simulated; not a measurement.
{"formula": "AgHg2AlS4", "space_group": "I-42m", "property": "electronic permittivity and Born charges", "method": {"name": "HSE06 perturbation theory, with the ions held, on the structure from r²SCAN", "program": "dft", "known_error": "In our tests of HSE06 on 19 crystals without moments, the electronic permittivity was typically 2% from the measured one, and at worst 35% too low."}, "notes": ["The indices and the reflectance, at normal incidence, hold well below the gap and above the vibrations, and the polarisability is by Clausius and Mossotti's relation. A single permittivity is a mean over directions, and the single index and the reflectance follow from the mean electronic permittivity. The principal indices are listed lowest first, and the birefringence is their spread.", "Tensors have x along a and y in the plane of a and b, and a Born tensor is that of the atom at its site's listed position, with a row for each direction of the field.", "The structure's stability wasn't tested in HSE06.", "The values leave out spin–orbit coupling.", "The remaining notes are on the crystal's structure and ground state.", "r²SCAN puts Cu's and Ag's filled d levels too high, so such a compound's gap is typically 0.6 to 1.1 eV too narrow, and can close."], "caution": "Some of these results are doubtful; see the notes after them.", "structure": {"cell": {"a": 5.837, "c": 11.056}, "sites": [["Ag", "2a", 0, 0, 0], ["Hg", "4d", 0, 0.5, 0.25], ["Al", "2b", 0, 0, 0.5], ["S", "8i", 0.2283, 0.2283, 0.3865]], "relaxed_in": "r²SCAN", "starting_structure": "a calculated one, made by putting other elements into a structure from the Materials Project or the Crystallography Open Database and relaxing it with the learned potential PET-OMat"}, "values": {"electronic_permittivity": 6.22, "refractive_index": 2.49, "principal_refractive_indices": [2.467, 2.507, 2.507], "birefringence": 0.04, "reflectance_below_the_gap": 0.183, "electronic_polarisability_Å3_per_formula_unit": 28.5, "electronic_permittivity_tensor": [[6.29, 0, 0], [0, 6.29, 0], [0, 0, 6.09]], "born_charges_e": [{"site": "Ag", "mean": 1.16, "tensor": [[1.23, 0, 0], [0, 1.23, 0], [0, 0, 1.02]]}, {"site": "Hg", "mean": 2.67, "tensor": [[2.73, -0.03, 0], [0.03, 2.73, 0], [0, 0, 2.54]]}, {"site": "Al", "mean": 2.61, "tensor": [[2.47, 0, 0], [0, 2.47, 0], [0, 0, 2.88]]}, {"site": "S", "mean": -2.28, "tensor": [[-2.29, 0.16, 0.46], [0.16, -2.29, 0.46], [0.46, 0.46, -2.25]]}]}, "ground_state": {"method": "r²SCAN", "program": "dft", "energy_above_hull_meV_per_atom": 22, "magnetic_order": "none"}, "notes_on_the_results": {"notes": ["Where the gap without exact exchange is narrow or closed, as it is here, HSE06's electronic permittivity can be far off."]}, "run_times": {"this_property": ["HSE06 single point (8 atoms, 75 k-points): 17 s on 16 vCPUs (AMD EPYC).", "HSE06 DFPT permittivity and Born charges with their ground state (8 atoms, 75 k-points, 672-point k-mesh for the field's response in a reduced basis, 1,600-point k-mesh for the sum of the electric susceptibility, 2×2×2 k-mesh for the exact exchange in that response): 35 min on 32 vCPUs (Intel Xeon).", "Together these used 19 vCPU-hours."]}}